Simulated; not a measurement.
{"formula": "ZrAu2Zn3", "space_group": "P6/mmm", "property": "plasma frequency and Fermi velocity", "method": {"name": "r²SCAN", "program": "The DFT code and BoltzTraP2 26.3.1", "known_error": "In our tests on 28 metals, its plasma frequencies missed the measured ones by 13% in the median and were mostly too high, most of all in the magnets Fe and FeSn, at 1.7 and 2.6 times the measured."}, "notes": ["BoltzTraP2 interpolated the bands from 168 irreducible k-points. The sums over the Fermi surface are at 300 K, without spin–orbit coupling. The plasma frequency is Drude's, unscreened. All electrons are taken to have one mean free path λ, which isn't calculated. Correlations that make electrons heavier are left out."], "structure": {"cell": {"a": 5.136, "c": 4.42}, "sites": [["Zr", "1a", 0, 0, 0], ["Au", "2c", "1/3", "2/3", 0], ["Zn", "3g", 0.5, 0, 0.5]], "relaxed_in": "r²SCAN", "starting_structure": "a calculated one from the Alexandria database"}, "values": {"plasma_frequency_eV": 4.45, "rms_fermi_velocity_1e5_m_per_s": 6.21, "resistivity_times_mean_free_path_1e-16_ohm_m2": 17.0, "lowest_plasma_frequency_eV": 3.6, "highest_plasma_frequency_eV": 5.79, "resistivity_times_mean_free_path_along_best_axis_1e-16_ohm_m2": 11.9, "resistivity_times_mean_free_path_along_worst_axis_1e-16_ohm_m2": 21.6}, "ground_state": {"method": "r²SCAN", "program": "dft", "energy_above_hull_meV_per_atom": 35, "magnetic_order": "none"}, "notes_on_the_results": {"notes": ["The plasma frequency is 3.60 eV in the ab plane and 5.79 along c, with a root mean square of 4.45. On their own k-mesh, these sums have 0.33 states per eV and atom at the Fermi level.", "The resistivity times λ is 21.6 × 10⁻¹⁶ Ω m² in the ab plane and 11.9 along c, with a harmonic mean of 17.0."]}, "run_times": {"this_property": ["r²SCAN single point with band energies, 3 runs (6 atoms, 576 k-points): from 11 s (bands at 168 k-points) to 27 s (bands at 320 k-points) on 4 vCPUs (AMD EPYC), summing to 52 s.", "BoltzTraP2, band interpolation and Boltzmann transport, 2 runs (6 atoms, 4 bands): 7 s (72 irreducible k-points) and 10 s (168 irreducible k-points) on 4 vCPUs (AMD EPYC).", "Together these used 4.6 vCPU-minutes."]}}